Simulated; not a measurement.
{"formula": "Na3Ag3CdBr8", "space_group": "R-3m", "property": "refractive index and optical absorption", "method": {"name": "r²SCAN+rVV10 by independent particles, moved to HSE06's gap, without excitons, local fields, phonons or spin–orbit coupling", "program": "dft", "known_error": "In our tests on 54 crystals with direct gaps over 1.2 eV, it missed the refractive index measured below the gap by 3% on average, while Abbe numbers were about a quarter too high, and absorption near the edge was often only half the measured."}, "notes": ["The onsets share the error of HSE06's gap. In our tests on 80 compounds of Cu or Ag, HSE06 missed the measured gap by 0.35 eV on average, and was usually too narrow.", "The remaining notes are on the crystal's structure and ground state.", "r²SCAN+rVV10 puts Cu's and Ag's filled d levels too high, so such a compound's gap is typically 1 to 2 eV too narrow, and can close."], "caution": "Some of these results are doubtful; see the notes after them.", "values": {"refractive_index_at_long_wavelengths": 1.91, "electronic_permittivity": 3.65, "refractive_index_at_589_nm": 1.96, "refractive_index_at_589_nm_by_polarisation": {"across c": 1.96, "along c": 1.94}, "birefringence_at_long_wavelengths": 0.019, "birefringence_at_589_nm": 0.022, "abbe_number": 29, "onset_of_direct_absorption_at_1_per_μm_eV": 4.52, "onset_above_band_gap_eV": 0.94, "onset_of_direct_absorption_at_10_per_μm_eV": 5.27, "direct_absorption_at_589_nm_per_μm": 0, "efficiency_of_an_ideal_solar_cell_0.5_μm_thick_by_direct_absorption_percent": 0.1}, "structure": {"cell": {"a": 8.191, "c": 20.149}, "sites": [["Na", "9d", 0.5, 0, 0.5], ["Ag", "9e", 0.5, 0, 0], ["Cd", "3a", 0, 0, 0], ["Br", "6c", 0, 0, 0.252], ["Br", "18h", 0.1622, 0.8378, 0.0789]], "relaxed_in": "r²SCAN+rVV10", "starting_structure": "a calculated one from the Alexandria database"}, "ground_state": {"method": "r²SCAN+rVV10", "program": "dft", "energy_above_hull_meV_per_atom": 14, "magnetic_order": "none"}, "notes_on_the_results": {"notes": ["Every transition is moved up by 0.83 eV, which makes the least direct gap 3.62 eV, as in HSE06. The band gap in HSE06 is 3.57 eV, and without phonons nothing is absorbed between the two.", "The transition across r²SCAN+rVV10's least direct gap, at Γ, is forbidden or nearly so: its Kane energy 2|p|²/m is under 0.01 eV. The first transition at that point whose mean Kane energy is 1 eV or more lies 1.18 eV higher.", "Direct absorption that is under 1 per μm, but can still matter in a thick piece, begins at the least direct gap of 3.62 eV.", "The polarisations' onsets lie close together: their spread, from where one reaches 1 per μm to where all do, is 0.03 eV.", "Up to 11 eV, the mean ε₂, smoothed by 0.1 eV, has peaks of 5.9 at 7.4 eV and 5.6 at 10.3 eV.", "Spin–orbit coupling, which is left out, narrows the band gap by 0.08 eV, and may move the onsets by as much.", "The remaining notes are on the crystal's structure and ground state.", "The crystal's relaxation began in space group C2/m with 15 atoms in the primitive cell, and ended within 0.03 Å of the higher symmetry of space group R-3m."]}, "run_times": {"this_property": ["HSE06 single point with band energies (15 atoms, 3×3×3 k-mesh, bands at 3 k-points): 34 s on 16 vCPUs (Intel Xeon).", "r²SCAN+rVV10 single point with independent-particle optics, 2 runs (15 atoms, 50 k-points): 38 s (1 k-point for the optics, 31 empty bands) and 15 min (71 empty bands, k·p interpolation between the k-points) on 4 vCPUs (Intel Xeon).", "Together these used 73 vCPU-minutes."]}}